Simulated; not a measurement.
{"formula": "TiGe2F8", "space_group": "C2/m", "property": "band gap under pressure", "method": {"name": "r²SCAN+U+rVV10 (U = 1.4 eV on Ti), from cells of slightly less and more volume with the shape and atoms relaxed, at 0 K", "program": "dft", "known_error": "In our tests of r²SCAN on nine mostly stiff crystals without moments, the gap's dE/d ln V was on average 1.0 eV from the measured one and its dE/dP 7 meV per GPa, though a soft crystal's error per GPa can be many times that."}, "notes": ["Its molecules, chains or layers are only weakly bound to one another, so the modulus, and any slope per GPa, is rough.", "The remaining notes are on the crystal's structure and ground state.", "In our tests on five chlorides and bromides, the gap in r²SCAN with a U was up to 1.5 eV too narrow. We have tested no fluoride, whose gap may be several eV too narrow."], "caution": "Some of these results are doubtful; see the notes after them.", "structure": {"cell": {"a": 9.153, "b": 7.035, "c": 5.028, "beta": 105.05}, "sites": [["Ti", "2a", 0, 0, 0], ["Ge", "4i", 0.3533, 0, 0.7223], ["F", "4i", 0.1253, 0, 0.755], ["F", "4i", 0.3906, 0, 0.1005], ["F", "8j", 0.1218, 0.188, 0.2123]], "relaxed_in": "r²SCAN+U+rVV10 (U = 1.4 eV on Ti)", "starting_structure": "a calculated one from the Alexandria database"}, "values": {"gap_slope_with_pressure_meV_per_GPa": -98.9, "gap_slope_with_log_volume_eV": 2.51, "least_direct_gap_slope_with_log_volume_eV": 2.77, "hydrostatic_bulk_modulus_GPa": 25.4}, "ground_state": {"method": "r²SCAN+U+rVV10", "program": "dft", "energy_above_hull_meV_per_atom": 31, "band_gap_eV": 2.92, "magnetic_order": "none"}, "notes_on_the_results": {"notes": ["With 2% less and more volume (steps of 0.02 in ln V), and the shape and atoms relaxed, the pressure changes by +0.56 and −0.46 GPa, which is a bulk modulus of 25.4 GPa. Each 1% of volume changes a by 0.28%, b by 0.13% and c by 0.60%, and the angles too.", "The r²SCAN+U+rVV10 gap changes by −51 meV when squeezed and by +50 meV when stretched, so dE/d ln V is 2.51 eV and dE/dP is −98.9 meV per GPa.", "The least direct gap changes by −56 meV when squeezed and by +55 meV when stretched, so its dE/d ln V is 2.77 eV and its dE/dP is −109.1 meV per GPa.", "In this method a strain lowers the structure's energy, so it is mechanically unstable, and these results are for it with its symmetry kept."]}, "run_times": {"this_property": ["r²SCAN+U+rVV10 relaxation in a fixed cell, 9 runs (11 atoms, 256 k-points): from 7 s (1 step) to 18 s (7 steps) on 16 vCPUs (AMD EPYC), summing to 1.9 min.", "r²SCAN+U+rVV10 single point with band energies, 3 runs (11 atoms, 256 k-points, bands at 67 k-points): 7 to 9 s each on 16 vCPUs (AMD EPYC), summing to 24 s.", "Together these used 38 vCPU-minutes."]}}